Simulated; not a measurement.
{"formula": "ScAlO3", "space_group": "Pnma", "property": "relaxed structure and ground state", "method": {"name": "PBE+D3", "program": "dft", "in_general": "The crystal is relaxed with density functional theory in a plane-wave PAW code, using PBE+D3, with spin. That is PBE, a GGA functional, with the D3(BJ) correction for dispersion forces. DFT starts from a learned potential's guess (PET-MAD or PET-OMat) where that lies near the starting structure, and from the starting structure too where the guess goes far. A few collinear magnetic orders are tried wherever a moment survives, and the relaxation keeps the starting symmetry unless such an order lowers it. All this is at 0 K, for perfectly ordered crystals, without zero-point energy, spin–orbit coupling or a Hubbard U."}, "values": {"volume_Å3_per_atom": 9.33, "density_g_per_cm3": 4.27, "formation_energy_eV_per_atom": -3.342, "band_gap_eV": 4.68, "least_direct_gap_eV": 4.84, "magnetic_order": "none"}, "structure": {"cell": {"a": 5.232, "b": 7.229, "c": 4.933}, "sites": [["Sc", "4c", 0.0695, 0.25, 0.4781], ["Al", "4a", 0, 0, 0], ["O", "4c", 0.4548, 0.25, 0.6223], ["O", "8d", 0.1943, 0.5623, 0.6908]], "relaxed_in": "PBE+D3", "starting_structure": "a measured one from the Crystallography Open Database", "before_relaxation": {"space_group": "Pnma", "cell": {"a": 5.231, "b": 7.2, "c": 4.936}, "sites": [["Sc", "4c", 0.0701, 0.25, 0.4794], ["Al", "4a", 0, 0, 0], ["O", "4c", 0.455, 0.25, 0.6201], ["O", "8d", 0.1941, 0.5611, 0.6909]]}}, "measured": ["Measured at 293 K: a = 5.231 Å, b = 7.200 Å and c = 4.936 Å (Yamanaka et al., Journal of Mineralogical and Petrological Sciences 95, 182, 2000; COD 1544886). The relaxed volume is 0.4% larger. In the measured cell, the relaxed fractional coordinates put every atom within 0.02 Å of its measured place."], "notes_on_the_results": {"notes": ["Relaxed ScAlO₃: space group Pnma, 20 atoms in the primitive cell, 9.33 Å³ per atom, 4.27 g/cm³", "Neighbours: Sc has 8 O at 2.06 to 2.57 Å [1 more O at 3.02 Å]. Al has 6 O (2 at 1.89, 2 at 1.91 and 2 at 1.92 Å) [AlO₆ octahedron]. O1 has 2 Al at 1.92 Å and 2 Sc at 2.06 and 2.14 Å. O2 has 2 Al at 1.89 and 1.91 Å (142° apart) and 3 Sc (1 at 2.11, 1 at 2.32 and 1 at 2.57 Å). The shortest Sc–Al distance is 2.89 Å, Sc–Sc 3.45 Å and Al–Al 3.60 Å.", "Formation energy: −3.342 eV per atom, from hcp Sc (space group P6_3/mmc), fcc Al (space group Fm-3m) and O₂ molecules.", "Magnetism: no moments survive from a start with parallel spins.", "Band gap (PBE+D3): 4.68 eV, indirect, from Γ to a point near k = (0, 0, 0.43). The least direct gap is 4.84 eV, at Γ. Here k is in the reciprocal axes of the conventional cell."]}, "run_times": {"this_calculation": ["PBE+D3 single point, 2 runs (20 atoms): 6 s (192 k-points) and 10 s (72 k-points, spin-polarised) on 4 vCPUs (AMD EPYC).", "PBE+D3 relaxation (20 atoms, 72 k-points, 6 steps): 23 s on 4 vCPUs (AMD EPYC).", "PBE+D3 single point with band energies, 2 runs (20 atoms, 72 k-points): 7 s (bands at 30 k-points) and 13 s (bands at 90 k-points) on 4 vCPUs (AMD EPYC).", "s-dftd3, D3 dispersion energies at several volumes (20 atoms): 1 s on 4 vCPUs (Intel Xeon).", "Together these used 4.0 vCPU-minutes."]}}